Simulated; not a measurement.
{"formula": "Ba2RhPdIn6", "space_group": "Immm", "property": "surface energy and work function", "of": {"face": "(0 1 1)", "termination": "half a plane of Pd, with Ba at 1.25 Å beneath it as cut"}, "method": {"name": "r²SCAN on a slab", "program": "dft", "known_error": "In our r²SCAN tests, work functions were 0.2 eV too low on average and up to 0.7 (37 faces of 16 crystals), and five elements' mean surface energies within 21% of measurement; compounds' are untested."}, "notes": ["The surface stress is rough: in our test on one face of a metal, it went from 0.8 to 1.9 N/m with the mesh and the thickness.", "The cut leaves half of one plane on each side, and a face that ends in a whole plane can have very different values.", "The cut breaks 12.8 Ba–In (3.68 to 3.72 Å), 6.4 Pd–In (2.59 to 2.65 Å) and 2.1 Ba–Ba (4.31 Å) bonds per nm², for the two new faces together.", "The slab is bare and stoichiometric. A learned potential (PET-OMat) chose its cut and starting positions, from which r²SCAN relaxed it, with its middle held. A reconstruction may have been missed, and no other thickness was tried."], "caution": "Some of these results are doubtful; see the notes after them.", "values": {"surface_energy_J_per_m2": 0.68, "work_function_eV": 3.33, "tensile_surface_stress_averaged_over_directions_N_per_m": 0.7, "outer_atoms_move_out_from_slab_middle_A": {"Pd": -0.76}}, "structure": {"cell": {"a": 7.368, "b": 7.393, "c": 10.331}, "sites": [["Ba", "4i", 0, 0, 0.2915], ["Rh", "2b", 0, 0.5, 0.5], ["Pd", "2d", 0.5, 0, 0.5], ["In", "4j", 0.5, 0, 0.249], ["In", "8n", 0.2156, 0.2134, 0]], "relaxed_in": "r²SCAN", "starting_structure": "a calculated one from the Alexandria database", "slab": {"atoms": 60, "thickness_A": 18.0, "surface_cell": {"a": 7.34, "b": 12.75, "gamma": 89.8}}}, "ground_state": {"method": "r²SCAN", "program": "dft", "energy_above_hull_meV_per_atom": 111, "magnetic_order": "none"}, "notes_on_the_results": {"notes": ["Relaxing moves In atoms by up to 1.1 Å, so the values are of a face that has rearranged, and may no longer end as it was cut.", "Relaxed in the learned potential, the crystal itself gains a little by distorting, which may have lowered this surface energy by up to 0.04 J/m².", "Another cut of this face gives 0.66 J/m², as the mean of its two sides."]}, "run_times": {"this_property": ["The learned potential PET-OMat, first guess at the structure, which DFT may not use (10 atoms): 7 s on 4 vCPUs (AMD EPYC).", "The learned potential PET-OMat, screening and relaxations of candidate slabs, 4 runs (at most 112 atoms): from 1.8 min (1 face) to 7.7 min (12 faces) on 16 vCPUs (AMD EPYC), summing to 14 min.", "r²SCAN relaxation in a fixed cell, 5 runs (cell with vacuum): from 4.4 min (30 atoms, 20 k-points, 4 steps) to 40 min (60 atoms, 15 k-points, 8 steps) on 16 vCPUs (AMD EPYC), summing to 89 min.", "r²SCAN single point, 8 runs: from 43 s (10 atoms, 704 k-points) to 2.7 min (30 atoms, 64 k-points, cell with vacuum) on 16 vCPUs, summing to 15 min.", "r²SCAN single point, 2 runs (60 atoms, 40 k-points, cell with vacuum): 3.9 to 4.9 min each on 32 vCPUs (AMD EPYC).", "Together these used 36 vCPU-hours.", "These runs were for 5 cuts of its faces together."]}}